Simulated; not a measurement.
{"formula": "BaZnSi", "space_group": "P-6m2", "property": "relaxed structure and formation energy", "method": {"name": "r²SCAN", "program": "dft", "known_error": "On alloys and other crystals with few anions or none in our tests, it missed measured formation enthalpies by 0.05 eV per atom and volumes by 1.5% on average. Its competing phases and elements may have used any of our builds. Put on one zero, their energies agreed within 0.13 meV per atom in nine of ten, but about one magnetic run in fifty ended in another state."}, "notes": ["A learned potential took the relaxation's first steps, and DFT finished it. No distortion of lower symmetry was looked for, except any that an order of spins or orbitals brings, so the crystal may be unstable against one.", "The hull is built from a list of measured and predicted phases of these elements, in the same method. Most of those were relaxed by a learned potential and then loosely by DFT, which in a few left the potential's cell as it was.", "The states at the Fermi level are averaged over about 0.1 eV.", "The formation energy is relative to bcc Ba, hcp Zn and diamond Si."], "values": {"formation_energy_eV_per_atom": -0.466, "energy_above_hull_meV_per_atom": 0, "cohesive_energy_eV_per_atom": 3.19, "band_gap_eV": 0.0, "states_at_fermi_level_per_eV_per_atom": 0.26, "unenhanced_sommerfeld_coefficient_mJ_per_K2_per_mol_of_atoms": 0.61, "density_g_per_cm3": 4.78, "volume_Å3_per_atom": 26.73, "magnetic_order": "none", "dimensions_of_bonding": 3, "is_polar": false, "nearest_neighbours_Å": {"Zn–Si": 2.5, "Ba–Zn": 3.51}, "neighbours": {"Ba": "6 Zn at 3.51 Å, 6 Si at 3.51 Å and 6 Ba at 4.34 Å", "Zn": "3 Si at 2.50 Å and 6 Ba at 3.51 Å", "Si": "3 Zn at 2.50 Å and 6 Ba at 3.51 Å"}, "lowest_mixture_of_other_formulas": [{"formula": "Ba3ZnSi3", "space_group": "Imm2", "share_of_atoms": 0.412, "formation_energy_eV_per_atom": -0.492, "structure_is_from": "Alexandria"}, {"formula": "Ba3Zn2Si4", "space_group": "C2/m", "share_of_atoms": 0.353, "formation_energy_eV_per_atom": -0.494, "structure_is_from": "Alexandria"}, {"formula": "BaZn5", "space_group": "Cmcm", "share_of_atoms": 0.235, "formation_energy_eV_per_atom": -0.26, "structure_is_from": "the Materials Project"}], "energy_above_that_mixture_meV_per_atom": -28}, "measured": ["Measured on BaZnSi (P63/mmc): volume 26.90 Å³/atom (diffraction)."], "structure": {"cell": {"a": 4.337, "c": 4.923}, "sites": [["Ba", "1a", 0, 0, 0], ["Zn", "1d", "1/3", "2/3", 0.5], ["Si", "1f", "2/3", "1/3", 0.5]], "relaxed_in": "r²SCAN", "before_relaxation": {"source": "a calculated one from the Alexandria database", "space_group": "P-6m2", "cell": {"a": 4.37, "c": 4.934}, "sites": [["Ba", "1a", 0, 0, 0], ["Zn", "1d", "1/3", "2/3", 0.5], ["Si", "1f", "2/3", "1/3", 0.5]]}}, "notes_on_the_results": {"notes": ["Another structure of this formula, a measured one (COD 1527803) in space group P6_3/mmc, lies 2 meV per atom below the crystal, which counts as a tie, and has nearly the same volume.", "No lower state came from starting with parallel spins.", "It has no gap, as the valence and conduction bands overlap, by at least 0.34 eV."]}, "run_times": {"relaxation_and_ground_state": ["The learned potential PET-MAD, first guess at the structure, which DFT may not use (3 atoms): 15 s on 4 vCPUs (AMD EPYC).", "r²SCAN single point, 4 runs (3 atoms): from 4 s to 8 s (both of those: 448 k-points, spin-polarised, light settings) on 4 vCPUs (AMD EPYC), summing to 25 s.", "r²SCAN relaxation (3 atoms, 648 k-points, 4 steps): 8 s on 4 vCPUs (AMD EPYC).", "r²SCAN relaxation (3 atoms, 3,150 k-points, 4 steps): 11 s on 16 vCPUs (AMD EPYC).", "r²SCAN single point with band energies, 3 runs (3 atoms, 648 k-points): from 8 s (bands at 18 k-points) to 16 s (bands at 686 k-points) on 4 vCPUs (AMD EPYC), summing to 34 s.", "Together these used 8.4 vCPU-minutes."]}}